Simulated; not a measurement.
{"formula": "SnVSe2", "space_group": "P6_3/mmc", "property": "Bader charges", "method": {"name": "r²SCAN, with Bader's analysis of the density", "program": "our DFT code", "known_error": "In our tests on over 100 crystals, our DFT code's and VASP's mean charges of an element differed by 0.01 e in the median, and by about 0.3 e at most, in perchlorates, where our DFT code's match a calculation with all the electrons."}, "notes": ["A Bader charge is not an oxidation state: in a salt it's usually smaller, and in an alloy it also counts how the atoms share the space.", "Our own script averages the atoms' charges, and gives any maximum of the density on a bond between two like atoms of a non-metal or metalloid to those atoms.", "Electrons between the atoms, as in an electride, count as an atom's unless the density has a maximum there.", "The values leave out spin–orbit coupling.", "The remaining notes are on the crystal's structure and ground state.", "Without a U, r²SCAN can turn an insulating sulfide or selenide with moments into a metal, as r²SCAN did GaV₄S₈ in our tests, though most such metals had no gap in HSE06 either.", "r²SCAN can give a metal moments that are too large, or that the real one lacks, and can choose the wrong order."], "caution": "The crystal's structure or ground state is in some doubt; see the notes after the results.", "values": {"mean_charges_e": {"Sn": 0.35, "V": 1.32, "Se": -0.84}, "mean_basin_volumes_Å3": {"Sn": 29.4, "V": 10.2, "Se": 25.4}}, "structure": {"cell": {"a": 3.412, "c": 17.936}, "sites": [["Sn", "2a", 0, 0, 0], ["V", "2c", "1/3", "2/3", 0.25], ["Se", "4e", 0, 0, 0.1642]], "relaxed_in": "r²SCAN", "starting_structure": "a calculated one, made by putting other elements into a structure from the Materials Project or the Crystallography Open Database and relaxing it with the learned potential PET-OMat"}, "ground_state": {"method": "r²SCAN", "program": "our DFT code", "energy_above_hull_meV_per_atom": 134, "magnetic_order": "antiferromagnetic"}, "notes_on_the_results": {"notes": ["The remaining notes are on the crystal's structure and ground state.", "In its magnetic order, a distortion strains the crystal by up to 0.9% and shifts atoms by up to 0.08 Å, which is averaged out in the structure that is given."]}, "run_times": {"this_property": ["Our DFT code, r²SCAN single point with Bader charges (16 atoms, 240 k-points, spin-polarised): 75 s on 16 vCPUs (AMD EPYC)."]}}